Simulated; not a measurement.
{"material": "amorphous Si₄₆Ge₃₂Al₂₂ oxide", "family": "silicate glasses and oxynitrides", "design": {"base": "Si", "second": "Al", "second_percent": 22, "third": "Ge", "third_percent": 32, "fourth": null, "fourth_percent": 0, "nitrogen": 0}, "nominal_atomic_percent": {"Al": 7.61, "Ge": 11.07, "O": 65.4, "Si": 15.92}, "method": "One cell of this glass, which learned potentials quenched from the melt and DFT then relaxed. One cell's values scatter about the glass's. Springs kept the hot anions from pairing. So fast a quench leaves more disorder than a real glass has, and the composition may really crystallise or unmix. VASP then calculated the cells in r²SCAN+rVV10 at one k-point, without spin. A cell counts as relaxed if no force is over 0.15 eV/Å. A learned potential proposes how the ions follow a strain or a field, and directions in which it slides are pinned. That can leave one cell's modulus a fifth too high. The moduli are Voigt's averages, an upper bound. Neighbours are counted within 1.32 times the cation's usual distance to its three nearest anions, and their means are over the cations. The mean bond length averages each kind of bond's median. The formation energy is from the elements' crystals and molecules, whose runs had their own cutoff and k-meshes, with no correction. The electrons' responses are plain r²SCAN's. The spectrum is of independent electrons on a finer mesh, with the empty bands raised by HSE06's shift. Tauc's line is fitted where α is 30,000 to 200,000 per cm, and no gap is given where it ends well below the cells' lowest transitions. The index is at 633 nm, from ε∞ in a finite field, with that spectrum's dispersion.", "check_against_measurements": {"summary": "Against measurements on dense films and bulk glasses of oxides and oxynitrides, this method's mean error, and its root-mean-square error in a change, were: density 1% low and 5% (45 cases); Young's modulus 18% low and 21% (29 cases); index 1% high and 3% (34 cases); dielectric constant κ 3% low and 37% (76 cases); Tauc gap 13% low and 23% (31 cases, and 1 with no value). Over amorphous materials of all sorts, they were 1% high and 2% for 50 bond lengths, and 1% high and 13% for 53 coordination numbers. No formation energy or thermal conductivity was compared.", "properties": {"density": {"bar": "met", "least_change_taken_as_resolved": "12%"}, "Young's modulus": {"bar": "missed, with an error in a change of 21% (23% among films), against a bar of 11% and 64% for predicting no change", "least_change_taken_as_resolved": "26%"}, "refractive index": {"bar": "missed, with an error in a change of 4.1% among films, against a bar of 3.5% and 19% for predicting no change", "least_change_taken_as_resolved": "7%"}, "dielectric constant κ": {"bar": "missed, with an error in a change of 37% (45% among films), against a bar of 15% and 90% for predicting no change", "least_change_taken_as_resolved": "45%"}, "Tauc gap": {"bar": "missed, with an error in a change of 23%, against a bar of 9% and 39% for predicting no change", "least_change_taken_as_resolved": "26%"}, "mean bond length": {"bar": "missed, with an error in a change of 2.7% among films, against a bar of 2% and 22% for predicting no change", "least_change_taken_as_resolved": "4%"}, "mean coordination number": {"bar": "missed, with an error in a change of 13% (15% among films), against a bar of 10% and 69% for predicting no change", "least_change_taken_as_resolved": "17%"}}}, "atoms_in_the_cell": {"Al": 8, "Ge": 11, "O": 66, "Si": 16}, "density_g_per_cm3": 2.799, "youngs_modulus_gpa": 65.756, "mean_coordination": 4.029, "mean_bond_length_angstrom": 1.696, "formation_energy_ev_per_atom": -2.563, "static_dielectric_constant": 5.177, "refractive_index": 1.541, "tauc_gap_ev": 4.903, "bulk_modulus_gpa": 43.384, "shear_modulus_gpa": 26.358, "electronic_dielectric_constant": 2.342, "hse06_gap_between_levels_at_gamma_ev": 5.043, "failures": [], "structure_from_the_learned_potential": {"cubic_cell_side_angstrom": 11.446, "positions_angstrom": {"Al": [[10.329, 9.078, 6.41], [5.32, 4.049, 5.659], [8.269, 10.735, 6.769], [2.671, 3.194, 7.608], [8.188, 9.184, 3.972], [1.094, 8.479, 0.957], [5.542, 7.313, 4.328], [9.479, 8.078, 1.277]], "Ge": [[3.411, 5.78, 6.333], [9.754, 4.293, 7.484], [4.48, 3.498, 2.582], [3.312, 5.774, 0.792], [8.234, 7.138, 7.802], [7.37, 3.37, 2.549], [5.212, 7.43, 8.16], [1.849, 10.556, 2.791], [6.749, 0.513, 4.368], [10.487, 10.579, 2.208], [1.72, 9.854, 6.804]], "O": [[3.368, 10.087, 6.329], [6.8, 10.413, 7.609], [4.341, 7.074, 0.35], [7.393, 10.625, 10.076], [3.686, 7.138, 7.348], [2.074, 4.6, 8.496], [4.774, 8.633, 9.392], [1.971, 8.893, 2.406], [7.122, 2.015, 3.623], [0.732, 3.885, 3.967], [7.27, 10.573, 3.521], [3.235, 1.835, 8.442], [1.699, 2.768, 1.577], [5.942, 3.784, 1.661], [5.25, 0.081, 5.123], [7.804, 4.839, 3.439], [11.314, 9.762, 0.973], [9.37, 0.347, 1.652], [3.343, 1.624, 11.063], [10.249, 2.058, 11.198], [9.684, 7.623, 7.023], [0.937, 11.391, 7.234], [1.779, 6.591, 1.137], [8.101, 8.106, 9.239], [11.377, 4.701, 1.624], [0.236, 11.053, 3.405], [3.474, 4.896, 2.277], [6.484, 3.095, 6.459], [8.45, 2.871, 1.315], [8.95, 9.113, 0.05], [0.171, 10.443, 9.594], [2.735, 10.949, 9.692], [4.012, 4.185, 6.866], [5.633, 6.363, 9.543], [10.987, 7.265, 0.88], [9.507, 9.132, 2.786], [0.496, 9.093, 5.823], [5.161, 0.409, 9.43], [0.997, 2.94, 10.166], [10.934, 4.741, 6.272], [10.26, 3.86, 9.102], [8.399, 6.813, 1.765], [10.749, 1.356, 8.744], [4.942, 5.891, 5.315], [0.53, 5.478, 10.575], [1.803, 8.926, 8.274], [2.985, 4.623, 10.97], [9.905, 10.563, 7.539], [8.419, 5.394, 7.782], [5.799, 6.488, 2.795], [4.854, 8.864, 4.565], [6.502, 8.377, 11.301], [1.826, 8.704, 10.867], [9.056, 2.823, 6.854], [8.886, 9.659, 5.501], [6.6, 7.411, 7.066], [4.734, 3.335, 4.254], [3.112, 10.923, 3.902], [7.402, 1.326, 8.36], [7.457, 7.555, 4.158], [4.009, 1.896, 2.111], [1.549, 3.03, 6.305], [7.812, 0.796, 5.875], [10.748, 2.331, 2.424], [1.884, 5.612, 5.564], [2.126, 0.142, 1.394]], "Si": [[9.72, 1.885, 1.261], [11.185, 11.327, 8.324], [7.401, 6.359, 2.901], [1.666, 4.429, 10.02], [7.744, 9.088, 10.494], [4.173, 10.291, 4.931], [0.492, 3.408, 2.448], [0.357, 5.896, 0.668], [7.623, 2.122, 6.952], [3.601, 0.852, 9.643], [2.763, 1.59, 1.125], [0.885, 4.261, 5.547], [6.595, 11.398, 8.892], [1.67, 9.734, 9.683], [10.907, 2.553, 9.815], [5.285, 7.596, 10.61]]}}, "structure_relaxed_by_dft": {"cubic_cell_side_angstrom": 11.435, "positions_angstrom": {"Al": [[10.332, 9.07, 6.387], [5.32, 4.056, 5.658], [8.27, 10.722, 6.755], [2.676, 3.188, 7.592], [8.175, 9.168, 3.963], [1.099, 8.461, 0.973], [5.538, 7.316, 4.33], [9.452, 8.048, 1.275]], "Ge": [[3.407, 5.779, 6.323], [9.749, 4.292, 7.471], [4.461, 3.485, 2.588], [3.315, 5.774, 0.794], [8.229, 7.139, 7.785], [7.35, 3.37, 2.537], [5.208, 7.448, 8.142], [1.825, 10.529, 2.817], [6.741, 0.515, 4.356], [10.466, 10.562, 2.195], [1.735, 9.836, 6.811]], "O": [[3.392, 10.077, 6.366], [6.8, 10.395, 7.597], [4.329, 7.084, 0.344], [7.404, 10.625, 10.064], [3.679, 7.145, 7.334], [2.064, 4.595, 8.474], [4.77, 8.654, 9.378], [1.954, 8.859, 2.443], [7.122, 2.025, 3.629], [0.736, 3.883, 3.949], [7.254, 10.555, 3.513], [3.229, 1.839, 8.446], [1.698, 2.747, 1.577], [5.917, 3.779, 1.649], [5.24, 0.096, 5.119], [7.77, 4.836, 3.442], [11.339, 9.777, 0.969], [9.343, 0.34, 1.638], [3.346, 1.604, 11.066], [10.239, 2.054, 11.185], [9.689, 7.618, 7.017], [0.956, 11.378, 7.237], [1.778, 6.587, 1.142], [8.086, 8.108, 9.221], [11.368, 4.681, 1.597], [0.206, 11.035, 3.419], [3.451, 4.883, 2.275], [6.492, 3.102, 6.443], [8.434, 2.875, 1.302], [8.962, 9.096, 0.044], [0.168, 10.421, 9.585], [2.728, 10.933, 9.683], [4.014, 4.186, 6.864], [5.624, 6.373, 9.526], [10.975, 7.26, 0.897], [9.487, 9.111, 2.769], [0.517, 9.087, 5.808], [5.159, 0.4, 9.42], [0.998, 2.945, 10.165], [10.924, 4.737, 6.25], [10.253, 3.864, 9.094], [8.366, 6.79, 1.744], [10.748, 1.356, 8.735], [4.951, 5.89, 5.31], [0.537, 5.494, 10.554], [1.799, 8.897, 8.278], [2.984, 4.628, 10.953], [9.906, 10.553, 7.517], [8.41, 5.391, 7.78], [5.77, 6.499, 2.784], [4.853, 8.868, 4.572], [6.5, 8.384, 11.288], [1.835, 8.689, 10.873], [9.063, 2.814, 6.842], [8.88, 9.642, 5.489], [6.596, 7.419, 7.041], [4.72, 3.333, 4.261], [3.071, 10.91, 3.948], [7.4, 1.323, 8.344], [7.445, 7.54, 4.154], [4.008, 1.872, 2.129], [1.554, 3.024, 6.29], [7.811, 0.792, 5.864], [10.728, 2.321, 2.421], [1.885, 5.608, 5.544], [2.126, 0.118, 1.415]], "Si": [[9.698, 1.879, 1.254], [11.178, 11.315, 8.315], [7.373, 6.351, 2.891], [1.665, 4.435, 10.002], [7.746, 9.088, 10.483], [4.167, 10.288, 4.95], [0.489, 3.396, 2.437], [0.357, 5.894, 0.663], [7.625, 2.12, 6.936], [3.601, 0.845, 9.639], [2.764, 1.565, 1.137], [0.887, 4.255, 5.528], [6.593, 11.387, 8.88], [1.668, 9.715, 9.686], [10.899, 2.553, 9.806], [5.28, 7.607, 10.594]]}}, "run_times": ["melt and quench on the learned potential PET-MAD-S 1.6 (with VASP's single points, to correct its pressure), 6 runs (96 to 101 atoms): 6,565 to 11,265 s each on 4 vCPUs (AMD EPYC).", "r²SCAN+rVV10 relaxation in VASP, 6 runs (96 to 101 atoms): 393 to 718 s each on 16 vCPUs (AMD EPYC, Intel Xeon).", "r²SCAN response to a field in VASP, 4 runs (96 to 101 atoms): 1,812 to 2,351 s each on 16 vCPUs (AMD EPYC).", "r²SCAN+rVV10 force constants in VASP, 4 runs (96 to 101 atoms): 1,128 to 1,766 s each on 16 vCPUs (AMD EPYC, Intel Xeon).", "r²SCAN+rVV10 elastic constants in VASP, 6 runs (96 to 101 atoms): 1,238 to 2,259 s each on 16 vCPUs (AMD EPYC, Intel Xeon).", "HSE06 levels in VASP, 4 runs (96 to 101 atoms): 144 to 275 s each on 16 vCPUs (AMD EPYC).", "r²SCAN optical spectrum in VASP, 4 runs (96 to 101 atoms): 560 to 1,076 s each on 16 vCPUs (AMD EPYC, Intel Xeon).", "r²SCAN response to a field in VASP (again, by damped steps, as the Born charges had missed their sum rule), 3 runs (96 to 101 atoms): 2,351 to 4,087 s each on 16 vCPUs (AMD EPYC)."]}